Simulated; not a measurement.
{"title": "A matched pair for the selective deposition of Ru: Ru(tmm)(CO)₃, with SiMe₃(NMe₂) as the inhibitor, on Ru(0001) and on fluorinated SiO₂", "precursor": "Ru(tmm)(CO)₃ [tricarbonyl(trimethylenemethane)ruthenium]", "inhibitor": "SiMe₃(NMe₂) [(dimethylamino)trimethylsilane]", "co-reactant": "H₂ [hydrogen]", "series": ["Selective deposition: Ru(tmm)(CO)₃ [tricarbonyl(trimethylenemethane)ruthenium], after SiMe₃(NMe₂) [(dimethylamino)trimethylsilane], on two surfaces. The first is bare Ru(0001), and the second is each member in turn"], "method": "Plane-wave PAW DFT, on periodic slabs. Learned potentials quenched any glass and proposed the poses and paths, and r²SCAN+rVV10 refined the lowest, so it gives the structures, bond lengths and charges. The other functionals' energies are single points on those structures, with hybrids only where the slab has a gap. A lower pose or path may exist, and only a few sorts of first reaction were searched. On a layer those were up to three sorts at what is left of the surface, and one attack on the inhibitor.", "known_errors": "Such calculations failed our test of whether they predict a measured selectivity. A kinetic rule, which we fixed beforehand, turned their energies into a call of growth on one surface, on the other, or with no selectivity. It was right for 22 of 50 published cases (44%), where always saying “no selectivity” is right for 25. Of the 25 selective cases it got 6 and had 3 backwards, and it called 9 of the other 25 selective. Where all the functionals agreed it was right for 19 of 38. On 24 further cases it got 11, as does that same guess. This tests the slabs, the energies and that rule together, and says nothing of any one energy's accuracy. The simpler comparisons of rates that are given here weren't tested themselves, and neither they nor the methods' agreement should be read as a forecast of whether or where a film grows. Each surface is one small, ideal patch, which is taken to stay as it is. A rate is that of the most reactive site that was found, however scarce, so a face with few such sites can seem as reactive as one with many. Steps, grain boundaries, dirt, later reactions, the precursor's decomposition in the gas and the growth of nuclei are left out, so a ratio of first steps' rates isn't a film's selectivity. This method's transition states missed our check against measurements: r²SCAN+rVV10 put 18 of 19, mostly of small molecules on silicon and metals, lower against the gas than experiments do, and was off by 0.38 eV on average (76% of their mean size, or 3.7 decades in a rate at 250 °C), and rev-vdW-DF2 by 0.30 eV (59%). A second check judged r²SCAN+rVV10's mean errors by pass marks that we fixed beforehand. Its measurements are mostly of small molecules, and its desorptions mostly of weakly bound ones, near 200 K. The 55 free-energy barriers to desorption from metals were 22% off, mostly too high, which passes, but is no better than guessing one value for all (rev-vdW-DF2 was 30% off, mostly too low, and misses). Without Au and Ag r²SCAN+rVV10's error is 32%, which would miss. The 31 on bare oxides and graphite were 18% off, which passes (rev-vdW-DF2 was 29% off, and misses). The 20 prefactors of desorption were 1.5 decades off, mostly too high, which only just passes, but is no better than guessing one value for all. The 16 free-energy barriers to a first reaction on metals were 26% off, mostly too low, which misses (rev-vdW-DF2 was 26% off, mostly too low, and misses). The 14 free-energy barriers to a layer's decomposition on metals were 51% off, mostly too high, which misses, and is no better than guessing one value for all (rev-vdW-DF2 was 50% off, and misses). The worst was four times too high, in a perfect layer that left its fragments no free site, and 3 more layers gave no value. The 10 chances that a precursor reacts at a collision were 4.2 decades off, too high in 8, which misses, and is no better than guessing one value for all (rev-vdW-DF2 was 4.0 decades off, too high in 8, and misses). About half of those references are our estimates from the dose that saturates a face, whereas the calculation is for its best site. The 12 chances that H₂ or CH₄ reacts at a collision with a metal were 1.6 decades off, too high in 12, which passes (rev-vdW-DF2 was 1.0 decades off, too high in 10, and passes). The 43 full layers' densities were 27% off, which misses. On metals the outcome was right for 42 of 43 molecules that react on heating, and 18 of 27 that leave whole, which misses. Another 5 of its slowest cases hadn't ended. No rate was checked for a precursor of Mo, Ru or Hf, on a native oxide, or for any precursor on a layer. The fluorinated SiO₂ slab isn't in its lowest form. The values here count from the slab as it was prepared, unless they say otherwise.", "definitions": "Energies are electronic ones, in eV, with no zero-point term. A binding energy, a top and a reaction energy count from the surface and the molecule apart, and are negative where they lie lower. A reaction's top is its highest saddle, or what stands in for one, and its products may lie higher still. Its barrier is that top above the whole molecule's bound state, as it's given. No barrier was searched between that state and the gas or a path's start, so the desorption barrier is taken as the binding's size. A reaction's values are those of the site where its path was followed, and its product may lie lower at another. A table of the fastest reaction's rates takes each method's own fastest at each temperature. But on a layer each reaction's way in from the gas was followed too, and gives the top where it's the harder step. A layer's loss counts from the intact layer, with any co-reactant apart. It's that of one of the better-held molecules, so a weaker one may go sooner, and the last ones later. A method that has no value for it is given r²SCAN+rVV10's in the fates. Those and the uptakes are a freshly dosed layer's, before any co-reactant. A star marks what is bound to the surface, and ·H a molecule or ligand that has taken up a hydrogen.", "rates": {"about": "Rates are by transition-state theory, from each named method's energies on r²SCAN+rVV10's structures, with a value for each temperature. The spread is the range of the methods' logarithms. rev-vdW-DF2 and optB88-vdW are close kin, so their agreement shows little. Gases are ideal, with their translation, rigid rotation, symmetry number and spin. Calculated vibrations are r²SCAN+rVV10's harmonic ones, of the whole molecule and of the surface's light atoms that it engages. A small imaginary one counts as real, and any under 50 cm⁻¹ is raised to that. Estimated vibrations come from a rule of ours, which turns a gas's rigid motions into soft vibrations and is fitted to calculated ones, so their prefactors are only typical ones. On 919 calculated states, most of them outside that fit, it misses the free energy's thermal part by 12% on average (about 13-fold in a rate at 280 °C), and by far more with bulky ligands, so it's shifted to match a like calculated state where there is one. For a bulky precursor that is bonded or reacting on an insulator's layer, that shift instead comes from fits of ours to how tightly its structure is held, made on about 4,000 calculated states. With each face left out in turn, they miss those states' thermal part by 5% on average (about threefold in a rate at 250 °C). They're less sure in the most crowded states, and at a top that is no saddle. On a conductor's layer the same fits are used, and are less sure, since they were made on insulators. They're corrected there by half of their mean miss on the clean face, for that precursor or else for others. Every site is taken to cover 0.2 nm², to match the calculated one, to ignore its neighbours and to trap each molecule that strikes it while it's empty. Desorption follows from that by detailed balance. “At once” marks a constant over kT/h, about 10¹³ s⁻¹, where this theory fails and no spread is given. A reaction's rate is how fast an unreacted site is converted for good, if that were its only reaction. A product can fall back until its by-product leaves, or until a further step uses it up, which is assumed to take a second. Only the time that a site spends unreacted is counted, unless a reaction's note says otherwise, so a rate can exceed that step's. A layer's group that leaves as a molecule counts as lost only once it's in the gas. An H atom that splits off an arriving molecule on a metal is assumed not to return. The rate includes the wait for a molecule, so it can't exceed the collisions, and methods that all reach that limit may still differ on the barrier. Tunnelling, other conformers and a weakly bound molecule's free gliding are left out, so the spread isn't the whole error. These are single steps on an ideal face, and not rates of growth.", "celsius": [150, 250, 350], "pressures_Pa": {"precursor": 10, "inhibitor": 100, "co-reactant": 100}}, "surfaces": {"Ru(0001)": {"is": "bare Ru(0001)", "work_function_eV": {"r²SCAN+rVV10": 5.15}}, "fluorinated SiO₂": {"is": "amorphous SiO₂ with 4.1 F per nm²", "note": "This is one patch of 1.5 nm² of one glass, whose sites differ from each other and from other patches'. It has strained small rings, and hollows about 5 Å deep. Its highest filled level lies at its back.", "slab's_band_edges_from_the_vacuum_eV": {"r²SCAN+rVV10": {"highest_filled": -8.84, "lowest_empty": -2.34}, "HSE06-D3(BJ)": {"highest_filled": -9.82, "lowest_empty": -2.16}}}}, "precursor_on_the_clean_surfaces": {"Ru(0001)": {"doubts": ["Some of these results are doubtful; see the notes after them."], "whole_molecule": {"held_by": "10 bonds between its C and the face's Ru, 3 bonds between its Ru and the face's Ru and 1 bond between its O and the face's Ru", "shortest_distances_Å": {"its C to the face's Ru": 2.0, "its Ru to the face's Ru": 2.66, "its O to the face's Ru": 2.19}, "its_most_stretched_bond": "Ru–C, by 61%", "bader_charge_of_the_bound_molecule_e": -1.39, "binding_energy_eV": {"r²SCAN+rVV10": -4.17, "rev-vdW-DF2": -3.54, "optB88-vdW": -3.2, "spread": "0.97 eV (23%)"}, "vibrations": "calculated", "desorption": {"log10_prefactor_per_second_at_250_C": 18.9, "log10_rate_constant_per_second": {"r²SCAN+rVV10": [-32.3, -22.5, -15.8], "rev-vdW-DF2": [-24.7, -16.3, -10.7], "optB88-vdW": [-20.7, -13.1, -8.0], "spread": [11.6, 9.4, 7.8]}}}, "fastest_reaction_by_r²SCAN+rVV10_at_250_C": {"equation": "Ru(tmm)(CO)₃ → C₇H₅O₃Ru* + H*, by C–H scission", "doubts": ["Its top is the highest structure on the lowest way through all that DFT's search calculated, and may be no true saddle.", "Some of these results are doubtful; see the notes after them."], "sort": "scission of one of its C–H bonds", "lengths_at_its_top_Å": {"C–H, parting": 1.57}, "bader_charge_of_the_gas's_atoms_at_its_end_e": -1.74, "reaction_energy_eV": {"r²SCAN+rVV10": -4.55, "rev-vdW-DF2": -3.88, "optB88-vdW": -3.49, "spread": "1.06 eV (23%)"}, "vibrations": "calculated", "log10_prefactor_per_second_at_250_C": 13.1, "notes_on_the_results": {"doubts": ["An approximate top stands in for its transition state, so its rate is rough."]}}, "other_reactions": [{"equation": "Ru(tmm)(CO)₃ → Ru(tmm)(CO)₂* + CO*", "doubts": ["Some of these results are doubtful; see the notes after them."], "r²SCAN+rVV10": {"reaction_energy_eV": -4.26}, "notes_on_the_results": {"doubts": ["At 250 °C its product mostly falls back.", "Its top has no imaginary vibration among the atoms that were moved, so it's very flat, or needs more of the face to move.", "Its reaction energy is that of a lower form of the product, to which no way was calculated."]}}], "notes_on_the_results": {"doubts": ["The bound molecule has a bond far longer than in the gas (Ru–C, by 61%), so it's only loosely called whole. Its binding, and the barriers that count from it, are those of a molecule that has already opened or partly come apart."]}}, "fluorinated SiO₂": {"cell": "1.45 nm², 95 atoms before the gas, 1×1 k-points and 570 eV", "whole_molecule": {"held_by": "no bond or hydrogen bond, going by distances", "shortest_distances_Å": {"its H to the face's F": 2.26}, "bader_charge_of_the_bound_molecule_e": 0.02, "binding_energy_eV": {"r²SCAN+rVV10": -0.7, "rev-vdW-DF2": -0.58, "optB88-vdW": -0.91, "HSE06-D3(BJ)": -0.78, "ωB97M-V": -0.74, "spread": "0.33 eV (47%)"}, "vibrations": "calculated", "desorption": {"log10_prefactor_per_second_at_250_C": 17.3, "log10_rate_constant_per_second": {"r²SCAN+rVV10": [10.3, 11.6, 12.5], "rev-vdW-DF2": [11.7, 12.8, "at once"], "optB88-vdW": [7.8, 9.6, 10.8], "HSE06-D3(BJ)": [9.4, 10.9, 11.9], "ωB97M-V": [9.8, 11.3, 12.2], "spread": [3.9, 3.2, null]}}}, "fastest_reaction_by_r²SCAN+rVV10_at_250_C": {"equation": "Ru(tmm)(CO)₃ → Ru(tmm)(CO)₂* + CO", "doubts": ["Some of these results are doubtful; see the notes after them."], "sort": "loss of its CO to the gas", "lengths_at_its_top_Å": {"Ru–C, parting": 2.81, "Ru–O, forming": 2.72}, "reaction_energy_with_the_by_product_in_the_gas_eV": {"r²SCAN+rVV10": 1.31, "rev-vdW-DF2": 1.41, "optB88-vdW": 1.18, "HSE06-D3(BJ)": 1.24, "ωB97M-V": 1.01, "spread": "0.40 eV (31%)"}, "desorption_barrier_of_the_by_product_eV": {"r²SCAN+rVV10": 0.16, "rev-vdW-DF2": 0.14, "optB88-vdW": 0.2, "HSE06-D3(BJ)": 0.17, "ωB97M-V": 0.16, "spread": "0.06 eV (38%)"}, "vibrations": "calculated", "log10_prefactor_per_second_at_250_C": 13.8, "notes_on_the_results": {"doubts": ["Another proposed path, which might be lower, came to nothing in DFT."]}}}}, "inhibitor_on_the_clean_surfaces": {"Ru(0001)": {"whole_molecule": {"held_by": "1 bond between its N and the face's Ru", "shortest_distances_Å": {"its N to the face's Ru": 2.35}, "its_most_stretched_bond": "Si–N, by 5%", "bader_charge_of_the_bound_molecule_e": 0.03, "binding_energy_eV": {"r²SCAN+rVV10": -1.45, "rev-vdW-DF2": -1.1, "optB88-vdW": -1.15, "spread": "0.35 eV (24%)"}, "vibrations": "calculated", "desorption": {"log10_prefactor_per_second_at_250_C": 18.7, "log10_rate_constant_per_second": {"r²SCAN+rVV10": [1.7, 5.0, 7.2], "rev-vdW-DF2": [5.9, 8.4, 10.0], "optB88-vdW": [5.3, 7.9, 9.6], "spread": [4.2, 3.4, 2.8]}}}, "fastest_reaction_by_r²SCAN+rVV10_at_250_C": {"equation": "SiMe₃(NMe₂) → C₅H₁₄NSi* + H*, by C–H scission", "doubts": ["Some of these results are doubtful; see the notes after them."], "sort": "scission of one of its C–H bonds", "lengths_at_its_top_Å": {"C–H, parting": 1.45}, "bader_charge_of_the_gas's_atoms_at_its_end_e": -0.6, "vibrations": "calculated", "log10_prefactor_per_second_at_250_C": 12.0, "notes_on_the_results": {"doubts": ["Its reaction energy is that of a lower form of the product, to which no way was calculated."]}}, "other_reactions": [{"equation": "SiMe₃(NMe₂) → SiMe₃* + NMe₂*", "doubts": ["Some of these results are doubtful; see the notes after them."], "notes_on_the_results": {"doubts": ["No path was found.", "On its path the molecule comes near its periodic image, so the values include that contact.", "Its reaction energy is that of a lower form of the product, to which no way was calculated."]}}]}, "fluorinated SiO₂": {"cell": "1.45 nm², 95 atoms before the gas, 1×1 k-points and 570 eV", "whole_molecule": {"held_by": "no bond or hydrogen bond, going by distances", "shortest_distances_Å": {"its H to the face's O": 2.51}, "bader_charge_of_the_bound_molecule_e": 0.04, "binding_energy_eV": {"r²SCAN+rVV10": -0.66, "rev-vdW-DF2": -0.58, "optB88-vdW": -0.9, "HSE06-D3(BJ)": -0.76, "ωB97M-V": -0.72, "spread": "0.32 eV (48%)"}, "vibrations": "calculated", "desorption": {"log10_prefactor_per_second_at_250_C": 17.9, "log10_rate_constant_per_second": {"r²SCAN+rVV10": [11.5, 12.7, "at once"], "rev-vdW-DF2": [12.3, "at once", "at once"], "optB88-vdW": [8.6, 10.4, 11.6], "HSE06-D3(BJ)": [10.3, 11.8, 12.7], "ωB97M-V": [10.7, 12.1, 13.0], "spread": [3.7, null, null]}}}, "fastest_reaction_by_r²SCAN+rVV10_at_250_C": {"equation": "SiMe₃(NMe₂) → SiMe₃* + NMe₂*, opening one of the face's Si–O bonds", "doubts": ["Some of these results are doubtful; see the notes after them."], "sort": "scission of its Si–NMe₂ bond", "lengths_at_its_top_Å": {"Si–N, parting": 2.29, "O–Si, parting": 1.99, "Si–O, forming": 1.81, "N–Si, forming": 1.8}, "bader_charge_of_the_gas's_atoms_at_its_end_e": 0.13, "vibrations": "calculated and estimated", "log10_prefactor_per_second_at_250_C": 10.4, "notes_on_the_results": {"doubts": ["Its top has no imaginary vibration among the atoms that were moved, so it's very flat, or needs more of the face to move.", "Its reaction energy is that of a lower form of the product, to which no way was calculated."]}}, "other_reactions": [{"equation": "F* + SiMe₃(NMe₂) → NMe₂* + SiMe₃F", "r²SCAN+rVV10": {"reaction_energy_with_the_by_product_in_the_gas_eV": -0.54}}]}}, "inhibitor_layers": {"Ru(0001)": {"form": "a layer of SiC₅H₁₄N from SiMe₃(NMe₂), held by C–Ru and N–Ru bonds (SiMe₃(NMe₂) → SiC₅H₁₄N* + ½ H₂)", "molecules_in_the_cell": 3, "molecules_per_nm2": 1.9, "height_Å": 5.4, "bonds_to_the_face": {"C–Ru": {"for_each_molecule": 3.0, "mean_Å": 2.33}, "N–Ru": {"for_each_molecule": 1.0, "mean_Å": 2.34}}, "share_of_the_face_hidden_from_above": 0.8, "widest_opening_from_above_Å": 1.8, "widest_opening_with_one_missing_Å": 7.6, "energy_of_adding_the_first_eV": {"r²SCAN+rVV10": -1.65, "rev-vdW-DF2": -1.35, "optB88-vdW": -1.29, "spread": "0.36 eV (22%)"}, "loss_by_heat": {"equation": "C₅H₁₄NSi* → CH₂* + C₄H₁₂NSi*", "doubts": ["Only the scission of one of each molecule's Si–C bonds was searched. Its other bonds may part far sooner.", "Some of these results are doubtful; see the notes after them."], "reaction_energy_eV": {"r²SCAN+rVV10": -0.73, "rev-vdW-DF2": -0.68, "optB88-vdW": -0.59, "spread": "0.14 eV (19%)"}, "vibrations": "calculated and estimated", "log10_rate_of_crossing_its_top_per_molecule_per_second": {"r²SCAN+rVV10": [10.1, 10.6, 11.0], "rev-vdW-DF2": [10.3, 10.8, 11.1], "optB88-vdW": [9.4, 10.1, 10.5], "spread": [0.9, 0.7, 0.6]}, "notes_on_the_results": {"doubts": ["By r²SCAN+rVV10 at 250 °C its product mostly falls back, so its rate of crossing is an upper limit on its decomposing by this path.", "Another proposed path, which might be lower, came to nothing in DFT.", "In C₅H₁₄NSi* → CH₂* + C₄H₁₂NSi* nothing was followed to the gas. Its products were reached by no joined path, and may still lie far above their lowest places. So the molecule may decompose nearly as fast as it crosses that top.", "Its reaction energy is that of a lower form of the product, to which no way was calculated."]}}, "loss_by_H₂": {"equation": "C₅H₁₄NSi* + H₂ → SiMe₃(NMe₂) + H*", "doubts": ["Some of these results are doubtful; see the notes after them."], "reaction_energy_with_the_by_product_in_the_gas_eV": {"r²SCAN+rVV10": 0.61, "rev-vdW-DF2": 0.45, "optB88-vdW": 0.54, "spread": "0.16 eV (26%)"}, "vibrations": "calculated", "log10_rate_per_molecule_per_second": {"r²SCAN+rVV10": [-1.6, 2.5, 4.5], "rev-vdW-DF2": [1.6, 3.6, 3.9], "optB88-vdW": [2.0, 3.4, 3.5], "spread": [3.6, 1.1, 1.0]}, "notes_on_the_results": {"doubts": ["This is of H₂'s binding. The face has rearranged under the bound molecule, in that 2 of its Ru–C and 1 of its Ru–H bonds parted. The binding includes that, and no barrier to it was searched for.", "This is of H₂'s binding. The bound molecule has a bond far longer than in the gas (H–H, by 31%), so it's only loosely called whole.", "The layer is crowded, in that its weakest molecule gains 0.4 eV less than a lone one in r²SCAN+rVV10. Any one molecule's loss can relieve that, so a fast loss may only thin the layer."]}}}, "fluorinated SiO₂": {"form": "a layer of SiC₃H₉ and C₂H₆N from SiMe₃(NMe₂), held by Si–O bonds, in which each molecule has opened one of the face's own bonds (SiMe₃(NMe₂) → SiC₃H₉* + C₂H₆N*)", "doubts": ["Some of these results are doubtful; see the notes after them."], "molecules_in_the_cell": 1, "molecules_per_nm2": 0.7, "height_Å": 2.3, "bonds_to_the_face_of_its_largest_fragment": {"Si–O": {"for_each_molecule": 1.0, "mean_Å": 1.66}}, "share_of_the_face_hidden_from_above": 0.35, "widest_opening_from_above_Å": 6.2, "energy_of_adding_the_first_eV": {"r²SCAN+rVV10": -2.3, "rev-vdW-DF2": -2.08, "optB88-vdW": -2.43, "HSE06-D3(BJ)": -2.43, "ωB97M-V": -2.37, "spread": "0.35 eV (15%)"}, "notes_on_the_results": {"doubts": ["By r²SCAN+rVV10 this form wouldn't be taken up in 100 s at 100 Pa and then stay for a second, between 100 and 300 °C, so the layer may not form.", "The layer that we call full hides 35% of the face, not counting the face's own groups, and has an opening 6.2 Å wide. One more molecule can be added, and only our criterion on its energy stops the layer there.", "Its first molecule's energy is -2.30 eV in r²SCAN+rVV10, where the separate calculation of its reactions on the clean face gave -1.21, at another site or in another pose or cell."]}}}, "precursor_on_a_full_layer": {"Ru(0001)": {"note": "These take the layer as given, though r²SCAN+rVV10 doesn't show it to stay at 150 or 250 or 350 °C.", "cell": "1.57 nm², with 163 atoms in the slab and its layer, 2×2 k-points and a cutoff of 540 eV", "not_searched": ["No attack on the inhibitor was searched, since none of the usual sorts suits it and this precursor."], "whole_molecule": {"held_by": "no bond or hydrogen bond, going by distances", "shortest_distances_Å": {"its O to an inhibitor's H": 2.4}, "height_of_its_Ru_above_the_undisturbed_layer's_highest_heavy_atom_Å": 2.3, "bader_charge_of_the_bound_molecule_e": -0.02, "binding_energy_eV": {"r²SCAN+rVV10": -0.45, "rev-vdW-DF2": -0.33, "optB88-vdW": -0.55, "spread": "0.22 eV (49%)"}, "vibrations": "estimated", "desorption": {"log10_rate_constant_per_second": {"r²SCAN+rVV10": ["at once", "at once", "at once"], "rev-vdW-DF2": ["at once", "at once", "at once"], "optB88-vdW": [12.3, "at once", "at once"]}}}, "notes_on_the_results": {"doubts": ["The whole precursor binds more strongly once it has entered between the inhibitors, which is listed as a reaction."]}}, "fluorinated SiO₂": "It wasn't calculated, since this layer isn't shown to stay at any of these temperatures, by any of the methods."}, "precursor_on_a_layer_with_one_molecule_missing": {"Ru(0001)": {"note": "These take the layer as given, though r²SCAN+rVV10 doesn't show it to stay at 150 or 250 or 350 °C.", "cell": "1.57 nm², with 142 atoms in the slab and its layer, 2×2 k-points and a cutoff of 540 eV", "not_searched": ["No further reaction was searched, since in the learned potential the precursor reacts freely with the face itself."], "whole_molecule": {"held_by": "bonding of its C to the face's Ru, bonding of its Ru to the face's Ru and bonding of its O to the face's Ru", "shortest_distances_Å": {"its Ru to the face's Ru": 2.62, "its C to the face's Ru": 1.95}, "height_of_its_Ru_above_the_undisturbed_layer's_highest_heavy_atom_Å": -2.3, "bader_charge_of_the_bound_molecule_e": -1.38, "binding_energy_eV": {"r²SCAN+rVV10": -3.9, "rev-vdW-DF2": -3.33, "optB88-vdW": -3.19, "spread": "0.71 eV (18%)"}, "vibrations": "estimated", "desorption": {"log10_prefactor_per_second_at_250_C": 19.0, "log10_rate_constant_per_second": {"r²SCAN+rVV10": [-27.3, -18.4, -12.4], "rev-vdW-DF2": [-20.4, -12.9, -7.8], "optB88-vdW": [-18.8, -11.6, -6.7], "spread": [8.5, 6.8, 5.7]}}}, "fastest_reaction_by_r²SCAN+rVV10_at_250_C": {"equation": "Ru(tmm)(CO)₃ → Ru(tmm)(CO)₂* + CO*", "doubts": ["Some of these results are doubtful; see the notes after them."], "sort": "scission of its Ru–CO bond", "reaction_energy_eV": {"r²SCAN+rVV10": -3.65, "rev-vdW-DF2": -2.98, "optB88-vdW": -2.99, "spread": "0.67 eV (18%)"}, "vibrations": "estimated", "notes_on_the_results": {"doubts": ["Its energy rises all the way to its products, with no transition state. By r²SCAN+rVV10 at 250 °C its product mostly falls back, so its rate rests on the assumed further step, and would be higher if that is quicker, as when its parts move apart on the metal or one of them desorbs."]}}}, "fluorinated SiO₂": "It wasn't calculated, since this layer isn't shown to stay at any of these temperatures, by any of the methods."}, "comparison": {"about": "These are calculated steps on ideal slabs, and no forecast of whether or where a film grows, even where the methods agree. A rule that we built on such steps called 22 of 50 published cases of selective deposition rightly (44%), where always saying “no selectivity” gets 25. What follows comes from the same states as the rates above. The precursor's uptake is how often an empty site gains it for at least a second. Where the bound molecule stays that long, every collision is assumed to count, less any that a calculated saddle before that state turns back. Otherwise it's the collisions times the chance of its likeliest reaction that leaves its central atom there. It has a range where a product can fall back or carry that atom off, or where the whole molecule, if it ignored its neighbours, would fill most sites but leaves within a second, as the further step that uses that state up takes a second or no time. Where r²SCAN+rVV10 has a by-product leave within that second, its calculated exit is the further step, and gives no range. By our own criterion the inhibitor stays where a lone molecule takes the layer's form within 100 s at 100 Pa, and then can't return to the gas within a second. A form that loses an H to a metal, or an acidic one to a bare metallic nitride's N or a metal's adsorbed O (whose hop to the metal is assumed), stays instead unless it's over 0.2 eV uphill in free energy, with that H adsorbed or gone as H₂ at 0.1 Pa, and always where we lack the H's energy. The layer is then taken to be complete, unless heat removes one of its molecules, or takes one over the top of a scission on a metal (other than a β hydrogen's), within a second, which may only thin it, and the precursor then has no rate. Nor has it where a form that wouldn't last crosses such a top, or loses one of two fragments other than H, sooner than it returns to the gas. Otherwise, where no form stays the surface is taken to be clean, though a few molecules may still break there, and where only another form does, whose layer wasn't calculated, the precursor has no rate. A layer is full by our own cut-off on what a further molecule gains, and a missing molecule's site is as it was before the inhibitor came. Further bonds, cross-links and reactions of a molecule's leftover ligands are left out, and only a few sorts of loss were searched. A form that has given off a by-product is assumed not to return, though on a hydroxylated oxide it might, by taking a neighbouring OH's proton.", "the_inhibitor's_fate": {"Ru(0001)": {"note": "These leave out a possible way of decomposing, which wasn't searched.", "r²SCAN+rVV10": ["thins or decomposes", "thins or decomposes", "thins or decomposes"], "rev-vdW-DF2": ["thins or decomposes", "thins or decomposes", "thins or decomposes"], "optB88-vdW": ["thins or decomposes", "thins or decomposes", "thins or decomposes"]}, "fluorinated SiO₂": {"r²SCAN+rVV10": ["doesn't stay by the paths that were found", "doesn't stay by the paths that were found", "doesn't stay by the paths that were found"], "rev-vdW-DF2": ["doesn't stay by the paths that were found", "doesn't stay by the paths that were found", "doesn't stay by the paths that were found"], "optB88-vdW": ["doesn't stay by the paths that were found", "doesn't stay by the paths that were found", "doesn't stay by the paths that were found"], "HSE06-D3(BJ)": ["doesn't stay by the paths that were found", "doesn't stay by the paths that were found", "doesn't stay by the paths that were found"], "ωB97M-V": ["doesn't stay by the paths that were found", "doesn't stay by the paths that were found", "doesn't stay by the paths that were found"]}}, "log10_of_the_precursor's_uptake_on_Ru(0001)_over_that_on_fluorinated SiO₂": {"without the inhibitor": {"r²SCAN+rVV10": [21.4, 18.0, 15.7], "rev-vdW-DF2": [22.4, 18.8, 16.3], "optB88-vdW": [19.2, 16.2, 14.2], "spread": [3.2, 2.6, 2.1]}}, "at_250_C": {"the inhibitor": "By r²SCAN+rVV10, on Ru(0001) the inhibitor thins or decomposes, and on fluorinated SiO₂ it doesn't stay by the paths that were found. On Ru(0001) heat breaks up a better-held molecule of the layer in very roughly 10^-11 s (C₅H₁₄NSi* → CH₂* + C₄H₁₂NSi*, -0.7 eV), though its fragments may rejoin. What that leaves can differ from the calculated gap. On Ru(0001) H₂ removes a better-held molecule of the layer in about 10^-3 s (C₅H₁₄NSi* + H₂ → SiMe₃(NMe₂) + H*, +0.6 eV), which may only thin it, as it's crowded. What that leaves can differ from the calculated gap. ", "without the inhibitor": "By r²SCAN+rVV10, on Ru(0001) the precursor binds by 4.2 eV and stays, and is assumed to be taken up at every collision, which is an upper limit, as any barrier on its way in is left out. On Ru(0001) its bound state already has a bond far longer than in the gas, and so is partly reacted. On fluorinated SiO₂ the precursor is taken up by reacting (Ru(tmm)(CO)₃ → Ru(tmm)(CO)₂* + CO), at under 10^-10 s⁻¹. On fluorinated SiO₂ that reaction may have an easier way than the one that is given, so the rate may be too low. Its calculated uptake is at least tenfold faster on Ru(0001) by all 3 methods."}}, "run_times": {"about": "Measured hours of all the calculations that this pair draws on, most of which other records share. A card is a GPU.", "programs": ["dft", "dft", "PET-MAD-S 1.6.0", "dft-python", "simple-dftd3 1.7"], "r²SCAN+rVV10": {"core_hours": 1695.28}, "rev-vdW-DF2": {"core_hours": 159.41}, "optB88-vdW": {"core_hours": 169.9}, "HSE06-D3(BJ)": {"core_hours": 27.32}, "ωB97M-V": {"core_hours": 130.26, "card_hours": 0.01}, "searches, and other runs": {"core_hours": 501.9, "card_hours": 0.2}}}